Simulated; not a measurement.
{"series": "XPS lines: F on the dangling bonds in a stack of SiO₂ on the polar faces of 4H-SiC (model 3)", "what_changes": "the site. The atom with the hole differs too, as each member says", "about": "These values are gathered from the members' own records, and the series may have further members that aren't given here. A pair of members is compared in the methods that have both. The methods disagree on it if two put it in opposite orders, each by more than any stated margin, and it's otherwise too close to tell if one is within that margin. Signs are counted likewise. A percentage is null where the mean size is within the margin. Agreement between methods doesn't show that they're right.", "quantities": [{"quantity": "the change that the defect makes in an atom's C 1s binding energy, in eV, with the defect in charge 0", "methods_and_checks": ["XPS binding energies by ΔSCF in VASP 6.6.1, with plane waves to 420 eV and PAW potentials, in the screened hybrid HSE06, the meta-GGA r²SCAN and the GGA PBEsol, each self-consistent. A binding energy is the total energy with one core electron taken from one atom, less the ground state's, with the atoms held. The valence electrons relax about the hole. The hole is spherical and has no spin, and the other core electrons are frozen, so there are no multiplets, spin–orbit splittings, satellites or widths. The structures were relaxed beforehand in our DFT code's HSE06. The runs have the one k-point (¼, ¼, ¼). The electron leaves the cell, and the hole's periodic images are removed by this study's own solution of Komsa and Pasquarello's model, with the layers' calculated optical permittivities. That leaves a lone hole at its nearest interface, with the thick layer on each side going on for ever, and with any layer of under 8.5 Å between them as it is. No layer has free carriers. The defect has the lowest form that a search found near its site, from starts that were built by rule or proposed by learned potentials. It's named as it was built, and its bonds show what it became. Only a few of the added and near atoms have a hole. Most near ones were picked for a bond to an added atom or for the largest change of their potential in our DFT code, so they aren't typical. Each charge has the spin that a search for lower electronic states found in our DFT code, and keeps it with the hole. Of the charges that stayed at the defect, those given are up to three that HSE06 has lowest as the Fermi level crosses the gap of 4H-SiC, with the one at its top, and the neutral one of a bare O vacancy. None under −4 was tried, and those over +4 only for some impurities and added protons. The defect's own images are removed by that model too, with static permittivities, and its cell is lined up with the clean stack at the far atoms. Each binding energy is calculated as a difference from the same line in a gas, and put on an absolute scale by the measured C 1s at 290.91 eV in CH₄ (as given in Huang, J. Chem. Theory Comput., 20, 7990, 2024). A shift uses no measured value. The valence edge of 4H-SiC is its bulk's, at the layer's middle in the clean stack, in each functional's own bands, and a crystal's includes spin–orbit coupling. Its distance from this cell's last filled level is our DFT code's, with r²SCAN's for PBEsol. A measurement from the Fermi level is higher by that level's height over the edge. Against measurements, this study's HSE06 values (r²SCAN's at metals) were off on average by 0.32 eV (28.4%) in 55 shifts of atoms at interfaces or defects (with the right sign in 50 of the 51 of 0.3 eV or more), 0.33 eV (12.1%) in 16 shifts between layers (with the right sign in 16 of the 16 of 0.3 eV or more) and 0.42 eV (42% of a typical shift of 1 eV) in 38 lines counted from another element's or from a metal's Fermi level. Our marks are 25% with nine right signs in ten for each of the first two groups, and 0.5 eV for the third. By those, the first misses. Without GeO₂'s values, whose miss led us to change Ge's PAW file, the first group was 0.29 eV (26.6%) off, and the first misses. 49 more measured values have no calculated one. A measured peak's assignment to a bonding is itself often inferred, and some were measured on another shell, as Ga's and Ge's 3d. As a test of the frozen core, HSE06's shifts between gas molecules were set against all-electron ΔSCF in PySCF: C 1s was, on average over 6 shifts, 0.09 eV (2%) off, mostly too large. Each value is one atom's, in one small model, and atoms of one bonding differ by a few tenths of an eV in a glass. The core is frozen but for the hole."], "members": [{"member": "a dangling bond on C, backed by three Si, with F (built at H184), at interface 2: C2, 3.2 Å from the defect's centre, with bonds to three Si and one O", "HSE06": 0.03, "r²SCAN": 0.03, "PBEsol": 0.03}, {"member": "a dangling bond on C, backed by three Si, with F (built at H184), at interface 2: C5, bonded to the added F, with bonds to three Si and one F", "HSE06": 1.79, "r²SCAN": 1.73, "PBEsol": 1.71}, {"member": "a dangling bond on C, backed by three Si, with F (built at H187), at interface 2: C13, bonded to the added F, with bonds to three Si and one F", "HSE06": 1.81, "r²SCAN": 1.76, "PBEsol": 1.74}], "agreement": {"margin": 0.1, "all methods": {"on_each_member's_sign": {"agree": 2, "disagree": 0, "too_close_to_tell": 1}, "on_each_pair's_order": {"agree": 2, "disagree": 0, "too_close_to_tell": 1}}, "r²SCAN against HSE06": {"on_each_member's_sign": {"agree": 2, "disagree": 0, "too_close_to_tell": 1}, "on_each_pair's_order": {"agree": 2, "disagree": 0, "too_close_to_tell": 1}, "mean_difference": -0.0367, "mean_absolute_difference_as_percent_of_the_mean_size": 3.0, "mean_absolute_difference_in_changes_between_members_as_percent_of_their_mean_size": 3.4}, "PBEsol against HSE06": {"on_each_member's_sign": {"agree": 2, "disagree": 0, "too_close_to_tell": 1}, "on_each_pair's_order": {"agree": 2, "disagree": 0, "too_close_to_tell": 1}, "mean_difference": -0.05, "mean_absolute_difference_as_percent_of_the_mean_size": 4.1, "mean_absolute_difference_in_changes_between_members_as_percent_of_their_mean_size": 4.5}}}, {"quantity": "the added atom's F 1s binding energy from the valence edge of 4H-SiC, in eV, with the defect in charge 0", "methods_and_checks": ["XPS binding energies by ΔSCF in VASP 6.6.1, with plane waves to 420 eV and PAW potentials, in the screened hybrid HSE06, the meta-GGA r²SCAN and the GGA PBEsol, each self-consistent. A binding energy is the total energy with one core electron taken from one atom, less the ground state's, with the atoms held. The valence electrons relax about the hole. The hole is spherical and has no spin, and the other core electrons are frozen, so there are no multiplets, spin–orbit splittings, satellites or widths. The structures were relaxed beforehand in our DFT code's HSE06. The runs have the one k-point (¼, ¼, ¼). The electron leaves the cell, and the hole's periodic images are removed by this study's own solution of Komsa and Pasquarello's model, with the layers' calculated optical permittivities. That leaves a lone hole at its nearest interface, with the thick layer on each side going on for ever, and with any layer of under 8.5 Å between them as it is. No layer has free carriers. The defect has the lowest form that a search found near its site, from starts that were built by rule or proposed by learned potentials. It's named as it was built, and its bonds show what it became. Only a few of the added and near atoms have a hole. Most near ones were picked for a bond to an added atom or for the largest change of their potential in our DFT code, so they aren't typical. Each charge has the spin that a search for lower electronic states found in our DFT code, and keeps it with the hole. Of the charges that stayed at the defect, those given are up to three that HSE06 has lowest as the Fermi level crosses the gap of 4H-SiC, with the one at its top, and the neutral one of a bare O vacancy. None under −4 was tried, and those over +4 only for some impurities and added protons. The defect's own images are removed by that model too, with static permittivities, and its cell is lined up with the clean stack at the far atoms. Each binding energy is calculated as a difference from the same line in a gas, and put on an absolute scale by the measured F 1s at 694.23 eV in HF (as given in Huang, J. Chem. Theory Comput., 20, 7990, 2024). A shift uses no measured value. The valence edge of 4H-SiC is its bulk's, at the layer's middle in the clean stack, in each functional's own bands, and a crystal's includes spin–orbit coupling. Its distance from this cell's last filled level is our DFT code's, with r²SCAN's for PBEsol. A measurement from the Fermi level is higher by that level's height over the edge. Against measurements, this study's HSE06 values (r²SCAN's at metals) were off on average by 0.32 eV (28.4%) in 55 shifts of atoms at interfaces or defects (with the right sign in 50 of the 51 of 0.3 eV or more), 0.33 eV (12.1%) in 16 shifts between layers (with the right sign in 16 of the 16 of 0.3 eV or more) and 0.42 eV (42% of a typical shift of 1 eV) in 38 lines counted from another element's or from a metal's Fermi level. Our marks are 25% with nine right signs in ten for each of the first two groups, and 0.5 eV for the third. By those, the first misses. Without GeO₂'s values, whose miss led us to change Ge's PAW file, the first group was 0.29 eV (26.6%) off, and the first misses. 49 more measured values have no calculated one. A measured peak's assignment to a bonding is itself often inferred, and some were measured on another shell, as Ga's and Ge's 3d. As a test of the frozen core, HSE06's shifts between gas molecules were set against all-electron ΔSCF in PySCF: F 1s was, on average over 9 shifts, 0.05 eV (3%) off, mostly too large. Each value is one atom's, in one small model, and atoms of one bonding differ by a few tenths of an eV in a glass. The core is frozen but for the hole."], "members": [{"member": "a dangling bond on C, backed by three Si, with F (built at H184), at interface 2: F281, added, with bonds to one C", "HSE06": 684.03, "r²SCAN": 684.53, "PBEsol": 684.76}, {"member": "a dangling bond on C, backed by three Si, with F (built at H187), at interface 2: F281, added, with bonds to one C", "HSE06": 684.02, "r²SCAN": 684.53, "PBEsol": 684.75}, {"member": "a dangling bond on Si, backed by three C, with F (built at H183), 0.1 Å into the amorphous SiO₂ from interface 1: F281, added, with bonds to one Si", "HSE06": 684.14, "r²SCAN": 684.7, "PBEsol": 684.8}], "agreement": {"margin": 0.1, "all methods": {"on_each_member's_sign": {"agree": 3, "disagree": 0}, "on_each_pair's_order": {"agree": 0, "disagree": 0, "too_close_to_tell": 3}}, "r²SCAN against HSE06": {"on_each_member's_sign": {"agree": 3, "disagree": 0}, "on_each_pair's_order": {"agree": 2, "disagree": 0, "too_close_to_tell": 1}, "mean_difference": 0.523, "mean_absolute_difference_as_percent_of_the_mean_size": 0.1, "mean_absolute_difference_in_changes_between_members_as_percent_of_their_mean_size": null}, "PBEsol against HSE06": {"on_each_member's_sign": {"agree": 3, "disagree": 0}, "on_each_pair's_order": {"agree": 0, "disagree": 0, "too_close_to_tell": 3}, "mean_difference": 0.707, "mean_absolute_difference_as_percent_of_the_mean_size": 0.1, "mean_absolute_difference_in_changes_between_members_as_percent_of_their_mean_size": null}}}, {"quantity": "the change that the defect makes in an atom's O 1s binding energy, in eV, with the defect in charge 0", "methods_and_checks": ["XPS binding energies by ΔSCF in VASP 6.6.1, with plane waves to 420 eV and PAW potentials, in the screened hybrid HSE06, the meta-GGA r²SCAN and the GGA PBEsol, each self-consistent. A binding energy is the total energy with one core electron taken from one atom, less the ground state's, with the atoms held. The valence electrons relax about the hole. The hole is spherical and has no spin, and the other core electrons are frozen, so there are no multiplets, spin–orbit splittings, satellites or widths. The structures were relaxed beforehand in our DFT code's HSE06. The runs have the one k-point (¼, ¼, ¼). The electron leaves the cell, and the hole's periodic images are removed by this study's own solution of Komsa and Pasquarello's model, with the layers' calculated optical permittivities. That leaves a lone hole at its nearest interface, with the thick layer on each side going on for ever, and with any layer of under 8.5 Å between them as it is. No layer has free carriers. The defect has the lowest form that a search found near its site, from starts that were built by rule or proposed by learned potentials. It's named as it was built, and its bonds show what it became. Only a few of the added and near atoms have a hole. Most near ones were picked for a bond to an added atom or for the largest change of their potential in our DFT code, so they aren't typical. Each charge has the spin that a search for lower electronic states found in our DFT code, and keeps it with the hole. Of the charges that stayed at the defect, those given are up to three that HSE06 has lowest as the Fermi level crosses the gap of 4H-SiC, with the one at its top, and the neutral one of a bare O vacancy. None under −4 was tried, and those over +4 only for some impurities and added protons. The defect's own images are removed by that model too, with static permittivities, and its cell is lined up with the clean stack at the far atoms. Each binding energy is calculated as a difference from the same line in a gas, and put on an absolute scale by the measured O 1s at 539.9 eV in H₂O (as given in Huang, J. Chem. Theory Comput., 20, 7990, 2024). A shift uses no measured value. The valence edge of 4H-SiC is its bulk's, at the layer's middle in the clean stack, in each functional's own bands, and a crystal's includes spin–orbit coupling. Its distance from this cell's last filled level is our DFT code's, with r²SCAN's for PBEsol. A measurement from the Fermi level is higher by that level's height over the edge. Against measurements, this study's HSE06 values (r²SCAN's at metals) were off on average by 0.32 eV (28.4%) in 55 shifts of atoms at interfaces or defects (with the right sign in 50 of the 51 of 0.3 eV or more), 0.33 eV (12.1%) in 16 shifts between layers (with the right sign in 16 of the 16 of 0.3 eV or more) and 0.42 eV (42% of a typical shift of 1 eV) in 38 lines counted from another element's or from a metal's Fermi level. Our marks are 25% with nine right signs in ten for each of the first two groups, and 0.5 eV for the third. By those, the first misses. Without GeO₂'s values, whose miss led us to change Ge's PAW file, the first group was 0.29 eV (26.6%) off, and the first misses. 49 more measured values have no calculated one. A measured peak's assignment to a bonding is itself often inferred, and some were measured on another shell, as Ga's and Ge's 3d. Of the shifts in the first two groups, O's 12 were 0.50 eV (32.1%) off. As a test of the frozen core, HSE06's shifts between gas molecules were set against all-electron ΔSCF in PySCF: O 1s was, on average over 15 shifts, 0.02 eV (1%) off. Each value is one atom's, in one small model, and atoms of one bonding differ by a few tenths of an eV in a glass. The core is frozen but for the hole."], "members": [{"member": "a dangling bond on C, backed by three Si, with F (built at H187), at interface 2: O228, 3.4 Å from the defect's centre, with bonds to two Si", "HSE06": -0.12, "r²SCAN": -0.12, "PBEsol": -0.11}, {"member": "a dangling bond on Si, backed by three C, with F (built at H183), 0.1 Å into the amorphous SiO₂ from interface 1: O231, 3.8 Å from the defect's centre, with bonds to two Si", "HSE06": -0.05, "r²SCAN": -0.04, "PBEsol": -0.04}], "agreement": {"margin": 0.1, "all methods": {"on_each_member's_sign": {"agree": 1, "disagree": 0, "too_close_to_tell": 1}, "on_each_pair's_order": {"agree": 0, "disagree": 0, "too_close_to_tell": 1}}, "r²SCAN against HSE06": {"on_each_member's_sign": {"agree": 1, "disagree": 0, "too_close_to_tell": 1}, "on_each_pair's_order": {"agree": 0, "disagree": 0, "too_close_to_tell": 1}, "mean_difference": 0.005, "mean_absolute_difference_as_percent_of_the_mean_size": null, "mean_absolute_difference_in_changes_between_members_as_percent_of_their_mean_size": null}, "PBEsol against HSE06": {"on_each_member's_sign": {"agree": 1, "disagree": 0, "too_close_to_tell": 1}, "on_each_pair's_order": {"agree": 0, "disagree": 0, "too_close_to_tell": 1}, "mean_difference": 0.01, "mean_absolute_difference_as_percent_of_the_mean_size": null, "mean_absolute_difference_in_changes_between_members_as_percent_of_their_mean_size": null}}}]}